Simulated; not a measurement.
{"material": "amorphous Si₆₆Ta₃₄ oxide", "family": "silicate, aluminate and oxynitride glasses", "design": {"Al": 0, "Mg": 0, "Sr": 0, "La": 0, "Y": 0, "Sc": 0, "Ta": 34, "Ti": 0, "nitrogen": 0}, "nominal_atomic_percent": {"Si": 20.82, "Ta": 10.73, "O": 68.45}, "method": "A learned potential (a NEP fitted to r²SCAN) cooled 16 melts of about 401 atoms from 3826 K at 7 K/ps in LAMMPS. Anions were kept from pairing in the melts, and any percentage of N in the name is of the anions. The densities and neighbours are the potential's, at 300 K, over the 16 that stayed amorphous. The mean coordination counts the anions around a cation, which lie within 2.1 Å of Si and 2.6 Å of Ta. The neighbours are counted in the same way. The rest are means over small cells, which the potential quenched faster. r²SCAN in the DFT code relaxed the atoms without spin, in a cell whose volume the potential had set, and HSE06 was run on the result. A gap lies between a cell's highest filled and lowest empty levels at Γ, so tail and defect states count. The formation energy is from the elements' crystals and O₂ and N₂ molecules, with no correction. The quench is many orders of magnitude faster than any real melt's, and the glass has no hydrogen or pores, so a deposited film may be denser or lighter. This composition may crystallise or unmix when it is really melted.", "check_against_measurements": {"summary": "This method's density was compared with 56 measurements on bulk silicate, aluminate and oxynitride glasses, of which 23 were new after the potential's last refit. It was 4% low on average and 11% low at worst, in the only glass with Ta, and a change between two glasses was off by 3.7% (root mean square). Only one glass had Ti, and every one with nitrogen also had Mg, Sr, Sc, Y or La. The number density is the same quantity over the known mean mass, so it has the same errors. No deposited film was compared, and nor was any gap, formation energy or coordination number.", "properties": {"density": {"bar": "met", "least_change_taken_as_resolved": "8%"}, "number density": {"bar": "met", "least_change_taken_as_resolved": "8%"}}}, "density_g_per_cm3": {"mean": 3.837, "standard_error": 0.026}, "atoms_per_nm3": {"mean": 63.795, "standard_error": 0.391}, "mean_coordination": {"mean": 4.405, "standard_error": 0.009}, "formation_energy_ev_per_atom": {"mean": -2.917, "standard_error": 0.007}, "r2scan_gap_ev": {"mean": 4.337, "standard_error": 0.038}, "hse06_gap_ev": {"mean": 5.489, "standard_error": 0.039}, "each_glass_density_g_per_cm3": [3.709, 3.864, 3.809, 3.755, 3.777, 3.654, 3.972, 3.825, 3.73, 3.754, 3.826, 3.873, 3.922, 3.942, 3.984, 3.992], "neighbours": {"Si": {"O": {"number": 4.001, "distance_angstrom": 1.625}}, "Ta": {"O": {"number": 5.189, "distance_angstrom": 1.953}}}, "small_cells": {"asked": 6, "relaxed": 6, "with_hse06": 6, "whose_relaxation_ended_early": 0, "with_crystalline_order": 0}, "run_times": ["a learned potential's quench at 7 K/ps in LAMMPS, 4 melts to a run, 4 runs (396 to 403 atoms): 4,685 to 5,192 s each on 4 vCPUs (AMD EPYC).", "a learned potential's quench of 6 small cells in LAMMPS (79 atoms): 220 s on 4 vCPUs (AMD EPYC).", "r²SCAN relaxation, 6 runs (76 to 83 atoms): 37 to 61 s each on 16 vCPUs (AMD EPYC, Intel Xeon).", "r²SCAN single point, 6 runs (76 to 83 atoms): 6 to 22 s each on 16 vCPUs (AMD EPYC, Intel Xeon).", "HSE06 single point, 6 runs (76 to 83 atoms): 14 to 31 s each on 16 vCPUs (AMD EPYC, Intel Xeon)."]}